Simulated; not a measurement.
{"formula": "Hf3N4", "space_group": "I-43d", "property": "point defect", "of": {"defect": "O on N's site"}, "method": {"name": "r²SCAN supercell at one k-point, searched from several starting structures in PBEsol, relaxed in VASP, given its energies by single points in our DFT code, corrected for its size, and set against HSE06's band edges", "program": "VASP 6.6.1 for the supercells' structures, with our DFT code for their energies, our DFT code for the band edges and the permittivity, and pydefect 0.10.1 for the correction", "known_error": "Twenty donors' levels were 0.15 eV from measured ones on average, but the seven deeper than 0.1 eV were 0.4 off and the worst 1.4; formation energies were 0.5 eV off for Schottky and Frenkel pairs, nearly all in halides, and a like calculation of neutral oxygen vacancies was 0.8 eV off. All those tests but the oxygen vacancies' had VASP's energies for the supercells, and not our DFT code's. The cells weren't relaxed again in our DFT code, which would usually change the energies only slightly."}, "notes": ["Charges from +1 to −1 were calculated, in a supercell of 56 atoms whose images lie 9.5 Å apart. There, at one mean-value k-point, away from Γ, VASP relaxed eight defect structures with PBEsol, and then, with r²SCAN, the best at each charge that the defect held. A relaxation stops, often at its first step in the second functional, once it is predicted to gain under 4 meV more in the first or 8 meV in the second, and that gain is counted. One that runs out of steps may have up to 50 meV left. The size correction (after Kumagai and Oba) uses a static permittivity of 41.", "Only the nearest neighbours are listed, so longer bonds may be left out.", "The remaining notes are on the crystal's structure and ground state.", "The measured crystal that matches it was made under high pressure, and may be only metastable at normal pressure.", "A real form can lie above another if it is made at high pressure or temperature. DFT can also misrank two forms, as r²SCAN puts rutile above anatase, and hcp Co above bcc.", "The gap in r²SCAN is typically 20 to 30% too narrow, by our tests.", "With spin–orbit coupling a gap in r²SCAN is usually too narrow, so it needn't be nearer the real one than the gap without."], "caution": "Some of these results are doubtful; see the notes after them.", "values": {"host_band_gap_eV": 1.95, "stable_charges": [1, 0], "further_charges_may_be_stable": true, "transition_levels": [{"charges": "+1/0", "above_valence_band_eV": 1.94, "below_conduction_band_eV": 0.0, "kind": "shallow donor"}], "formation_energy_with_fermi_level_at_valence_band_top_eV": {"+1": -0.01, "0": 1.93}, "formation_energy_with_fermi_level_in_mid_gap_eV": 0.96, "growth_for_these_energies": {"chemical_potentials_from_elements_at_0_K_eV": {"O": -4.01, "N": 0.0}, "in_equilibrium_with": ["solid Hf₄N₅ from Alexandria", "solid Hf₂ON₂ from the Materials Project"]}}, "structure": {"cell": {"a": 6.708}, "sites": [["Hf", "12a", 0.375, 0, 0.25], ["N", "16c", 0.0649, 0.0649, 0.0649]], "relaxed_in": "r²SCAN", "starting_structure": "a measured one from the Crystallography Open Database"}, "ground_state": {"method": "r²SCAN", "program": "our DFT code", "energy_above_hull_meV_per_atom": 87, "magnetic_order": "none"}, "notes_on_the_results": {"notes": ["Aligned by the mean electrostatic potential, HSE06's valence-band top lies 0.41 eV below r²SCAN's, and its conduction-band bottom 0.18 eV above r²SCAN's, whose gap is 1.36 eV with the supercell's settings. These values leave out spin–orbit coupling, which narrows the ground state's gap by 0.11 eV. Unless it is said below, a deep level stays put while those edges move, so its depth changes by that edge's shift.", "The formation energies and levels are from single points in our DFT code with r²SCAN, at the same k-point, on the structures that VASP relaxed: the perfect cell's and the defect's at a charge of +1. The elements' energies are our DFT code's too, as the chemical potentials are. The structures, the spins, the orbitals that decide which states count and the band masses are VASP's. So are r²SCAN's own gap and band edges above.", "The level (+1/0) is shallow: no deeper state of its electron was found by a search that began in PBEsol, and a hydrogen-like model with a calculated band mass of 0.43 free-electron masses binds it by under 0.01 eV.", "At a charge of +1, it has 6 Hf at 2.17 to 2.61 Å and 3 N at 2.64 Å, where N had 6 Hf at 2.19 to 2.46 Å and 3 N at 2.63 Å.", "By these energies the crystal can't form from N₂ at 1000 K and 1 bar (−1.03 eV for N), so the growth that needs the least of that gas is taken, whether or not it is the best.", "At a charge of −1 the extra electrons spread widely from each of the search's usual starting structures that settled in PBEsol, whose conduction band lies too low. So four distorted starting structures were relaxed again at a k-point where that band lies 0.40 eV higher. None gave a settled structure with those electrons localised in the gap. A DX centre isn't ruled out.", "With the Fermi level less than 0.01 eV above the valence-band top its energy is below zero, so it would form until it had pushed the Fermi level back.", "The remaining notes are on the crystal's structure and ground state.", "The crystal lies 87 meV per atom above another structure of this formula, one from OQMD in space group C2/m."]}, "run_times": {"this_property": ["Our DFT code, HSE06 single point with band energies (14 atoms, 5×5×5 k-mesh, bands at 1 k-point): 54 s on 16 vCPUs (AMD EPYC).", "Our DFT code, r²SCAN single point with band energies (14 atoms, 5×5×5 k-mesh, bands at 4 k-points): 10 s on 4 vCPUs (AMD EPYC).", "Our DFT code, r²SCAN DFPT Γ-point phonons, permittivity and Born charges with their ground state (14 atoms, 6×6×6 k-mesh, further k-points of its own for the field's response): 65 s on 16 vCPUs (AMD EPYC).", "pydefect, finite-size charge corrections, 7 runs: 2 to 4 s each on 4 vCPUs (AMD EPYC), summing to 16 s.", "Our DFT code, r²SCAN single point, 2 runs (56 atoms, 1 k-point): 35 s and 39 s (charged cell) on 4 vCPUs (Intel Xeon).", "Its runs, timed or not, include those on the perfect crystal, and any on an element, but not those behind its hull of competing phases."]}}